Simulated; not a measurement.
{"formula": "Ag5IO6", "space_group": "R-3c", "property": "relaxed structure and ground state", "method": {"name": "HSEsol", "program": "dft", "in_general": "The crystal is relaxed with density functional theory in a plane-wave PAW code, using HSEsol, a hybrid of PBEsol with a quarter of exact exchange at short range, with spin. DFT starts from a learned potential's guess (PET-MAD or PET-OMat) where that lies near the starting structure, and from the starting structure too where the guess goes far. A few collinear magnetic orders are tried wherever a moment survives, and the relaxation keeps the starting symmetry unless such an order lowers it. All this is at 0 K, for perfectly ordered crystals, without zero-point energy, spin–orbit coupling, a Hubbard U or long-range dispersion forces. Here r²SCAN relaxes each crystal first and searches its magnetic orders. HSEsol then relaxes it again on a coarser k-mesh, and its energy is corrected to the usual mesh by the change that r²SCAN shows between the two. In HSE06, where we tested it, that leaves an error of about 2 meV per atom in an insulator, and up to 20 in a metal. Where both functionals give a crystal no moments and a gap of over 0.15 eV, and r²SCAN shows that the coarser mesh displaces its structure, that is corrected in the same way.", "caveats": ["HSEsol keeps HSE06's screening length, which HSE06's authors chose partly by its agreement with 13 solids' measured band gaps, and this crystal may have been among them."]}, "values": {"volume_Å3_per_atom": 13.24, "density_g_per_cm3": 7.96, "formation_energy_eV_per_atom": -0.176, "band_gap_eV": 1.11, "least_direct_gap_eV": 1.2, "magnetic_order": "none"}, "structure": {"cell": {"a": 5.849, "c": 32.183}, "sites": [["Ag", "12c", 0, 0, 0.1507], ["Ag", "18e", 0.2996, 0, 0.25], ["I", "6b", 0, 0, 0], ["O", "36f", 0.0481, 0.2842, 0.4665]], "relaxed_in": "HSEsol", "starting_structure": "a measured one from the Crystallography Open Database", "before_relaxation": {"space_group": "R-3c", "cell": {"a": 5.937, "c": 32.147}, "sites": [["Ag", "12c", 0, 0, 0.1555], ["Ag", "18e", 0.3046, 0, 0.25], ["I", "6b", 0, 0, 0], ["O", "36f", 0.033, 0.2779, 0.4659]]}}, "measured": ["Measured at an unlisted temperature: a = 5.937 Å and c = 32.147 Å (Kovalevskiy and Jansen, Zeitschrift für anorganische und allgemeine Chemie, 2006; COD 1509923). The relaxed volume is 2.8% smaller. In the measured cell, the relaxed fractional coordinates put every atom within 0.16 Å of its measured place."], "notes_on_the_results": {"notes": ["Relaxed Ag₅IO₆: space group R-3c, 24 atoms in the primitive cell, 13.24 Å³ per atom, 7.96 g/cm³", "Neighbours: Ag1 has 6 O (3 at 2.45 and 3 at 2.57 Å) and 3 Ag at 2.99 Å. Ag2 has 6 O (2 at 2.19, 2 at 2.72 and 2 at 2.79 Å, the nearest two 162° apart) and 4 Ag (2 at 2.99 and 2 at 3.04 Å). I has 6 O at 1.88 Å [IO₆ octahedron]. O has 1 I at 1.88 Å and 5 Ag (1 at 2.19 and 4 at 2.45 to 2.79 Å).", "DFT ends in this structure both from the starting structure and from a learned potential's guess. Those two relaxations were in r²SCAN, from whose result HSEsol went on.", "Formation energy: −0.176 eV per atom, from fcc Ag (space group Fm-3m), solid I₂ (space group Cmce) and O₂ molecules.", "Magnetism: no moments. No lower state with moments came from a search in r²SCAN, or from a start with high spins in HSEsol.", "r²SCAN had relaxed the crystal to 13.63 Å³ per atom.", "Band gap (HSEsol): 1.11 eV, indirect, from the zone-boundary point k = (0, 0.5, 1) to Γ. The least direct gap is 1.20 eV, at Γ. On this structure r²SCAN's gap is 0.36 eV, and its least direct gap is 0.42 eV. Here k is in the reciprocal axes of the conventional cell."]}, "run_times": {"this_calculation": ["r²SCAN single point, 5 runs (24 atoms): from 6 s (49 k-points, light settings) to 33 s (32 k-points, spin-polarised) on 4 vCPUs, summing to 94 s.", "r²SCAN single point, 5 runs (24 atoms): from 7 s (196 k-points) to 25 s (200 k-points) on 16 vCPUs, summing to 68 s.", "r²SCAN relaxation, 2 runs (24 atoms): 7 s (32 k-points, 5 steps) and 8 s (64 k-points, 6 steps) on 16 vCPUs (AMD EPYC).", "HSEsol single point, 2 runs (24 atoms, 32 k-points): 57 s to 1.7 min each on 16 vCPUs.", "HSEsol single point, 2 runs (24 atoms, 32 k-points, spin-polarised): 88 to 95 s each on 32 vCPUs (AMD EPYC).", "PBEsol+U single point (24 atoms, 16 k-points, spin-polarised): 6 s on 4 vCPUs (AMD EPYC).", "HSEsol relaxation (24 atoms, 32 k-points, 6 steps): 10 min on 16 vCPUs (AMD EPYC).", "r²SCAN single point with band energies, 2 runs (24 atoms, 81 k-points): 9 s (bands at 50 k-points) and 9 s (bands at 20 k-points) on 16 vCPUs (Intel Xeon).", "HSEsol single point with band energies (24 atoms, 50 k-points, bands at 2 k-points): 1.9 min on 16 vCPUs (Intel Xeon).", "Together these used 6.1 vCPU-hours."]}}